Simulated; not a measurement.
{"formula": "Co5Pt2", "space_group": "C2/m", "property": "electric field gradients and quadrupole couplings", "method": {"name": "r²SCAN", "program": "dft", "known_error": "These runs use the DFT code's usual PAW data, as the ground state did."}, "notes": ["The gradients are for atoms at rest. Vzz is the tensor's principal value of largest size. A coupling is the size of eQVzz/h, for the isotope's tabulated quadrupole moment Q (Stone, IAEA, INDC(NDS)-0833, 2021). A site's number counts its element's sites in the structure's order.", "Spin–orbit coupling is left out, which can move the gradients at and beside Pt. In our tests it moved some heavy elements' by next to nothing, and Bi's in Bi₂Se₃ by over half.", "We haven't compared a gradient at Pt with measurement, so the known error doesn't cover it.", "The gradients are those of the magnetic state, whose order, uneven filling of the orbitals or slight distortion can give a site a gradient or an asymmetry that the structure's symmetry forbids. Where it makes a site's atoms differ, the largest is given. An NQR line leaves out the hyperfine field of that order, which would split it.", "The remaining notes are on the crystal's structure and ground state.", "r²SCAN puts the magnetic metals Cr, Fe and Co too low in energy beside many of their compounds, so one that has been made can seem unstable, most of all where that element is among its competing phases.", "r²SCAN can give a metal moments that are too large, or that the real one lacks, and can choose the wrong order."], "caution": "Some of these results are doubtful; see the notes after them.", "structure": {"cell": {"a": 8.197, "b": 3.654, "c": 5.804, "beta": 98.7}, "sites": [["Co", "2a", 0, 0, 0], ["Co", "4i", 0.1498, 0, 0.4258], ["Co", "4i", 0.2865, 0, 0.8563], ["Pt", "4i", 0.4278, 0, 0.2789]], "relaxed_in": "r²SCAN", "starting_structure": "a calculated one from the Alexandria database"}, "values": {"sites": {"Co1": {"Vzz_1e21_V_per_m2": 5.42, "asymmetry": 0.16, "isotope": "59Co", "quadrupole_coupling_size_MHz": 55.1, "highest_NQR_line_MHz": 11.8}, "Co2": {"Vzz_1e21_V_per_m2": -1.75, "asymmetry": 0.68, "isotope": "59Co", "quadrupole_coupling_size_MHz": 17.8, "highest_NQR_line_MHz": 3.62}, "Co3": {"Vzz_1e21_V_per_m2": 2.65, "asymmetry": 0.5, "isotope": "59Co", "quadrupole_coupling_size_MHz": 26.9, "highest_NQR_line_MHz": 5.61}, "Pt": {"Vzz_1e21_V_per_m2": 3.26, "asymmetry": 0.87, "Vzz_axis": "along b"}}}, "ground_state": {"method": "r²SCAN", "program": "dft", "energy_above_hull_meV_per_atom": 56, "magnetic_order": "ferromagnetic"}, "notes_on_the_results": {"notes": ["By Löwdin's projections in the DFT code, Pt's d orbitals hold 9.06 electrons, and dxy + dx²−y² − (dxz + dyz)/2 − dz² is −0.02, with z along the axis of Vzz. These counts move charge from anions to cations, so they compare only between sites with like neighbours, and to about 0.03 electron. A positive imbalance makes Vzz more positive, but uneven p orbitals, which aren't counted, often outweigh it.", "The gradient at Pt is what is left of large parts that cancel.", "At Co1, Co2 and Co3, a coarser mesh of k-points may change the gradient by up to a quarter, or by 0.04 × 10²¹ V/m² where it is small.", "Where the asymmetry is near 1, Vzz's sign and axis say little."]}, "run_times": {"this_property": ["r²SCAN single point with electric field gradients (7 atoms, 4,732 k-points, spin-polarised): 5.4 min on 16 vCPUs (Intel Xeon).", "r²SCAN single point with electric field gradients on a coarser k-mesh as a check (7 atoms, 2,304 k-points, spin-polarised): 2.8 min on 16 vCPUs (Intel Xeon).", "r²SCAN single point (7 atoms, 980 k-points, spin-polarised): 41 s on 16 vCPUs (AMD EPYC).", "Together these used 2.4 vCPU-hours."]}}